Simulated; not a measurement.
{"formula": "Mo2Co3Rh3", "space_group": "Pm", "property": "Bader charges", "method": {"name": "r²SCAN, with Bader's analysis of the density", "program": "our DFT code", "known_error": "In our tests on over 100 crystals, our DFT code's and VASP's mean charges of an element differed by 0.01 e in the median, and by about 0.3 e at most, in perchlorates, where our DFT code's match a calculation with all the electrons."}, "notes": ["Sites are numbered by element in the order of the structure's list, and are given only where an element's atoms differ by 0.05 e or more.", "A Bader charge is not an oxidation state: in a salt it's usually smaller, and in an alloy it also counts how the atoms share the space.", "Our own script averages the atoms' charges, and gives any maximum of the density on a bond between two like atoms of a non-metal or metalloid to those atoms.", "Electrons between the atoms, as in an electride, count as an atom's unless the density has a maximum there.", "The remaining notes are on the crystal's structure and ground state.", "r²SCAN puts the magnetic metals Cr, Fe and Co too low in energy beside many of their compounds, so one that has been made can seem unstable, most of all where that element is among its competing phases.", "r²SCAN can give a metal moments that are too large, or that the real one lacks, and can choose the wrong order."], "structure": {"cell": {"a": 5.298, "b": 4.258, "c": 5.287, "beta": 119.51}, "sites": [["Mo", "1a", 0, 0, 0], ["Mo", "1b", 0.3376, 0.5, 0.6798], ["Co", "1a", 0.0113, 0, 0.5232], ["Co", "1a", 0.5043, 0, 0.0119], ["Co", "1b", 0.8482, 0.5, 0.6716], ["Rh", "1a", 0.5148, 0, 0.5162], ["Rh", "1b", 0.3389, 0.5, 0.1648], ["Rh", "1b", 0.8374, 0.5, 0.1777]], "relaxed_in": "r²SCAN", "starting_structure": "a calculated one from the Open Quantum Materials Database"}, "values": {"mean_charges_e": {"Mo": 0.86, "Co": 0.01, "Rh": -0.59}, "charges_of_unlike_sites_e": {"Co1": -0.03, "Co2": 0.05, "Co3": 0.01, "Rh1": -0.62, "Rh2": -0.54, "Rh3": -0.61}, "mean_basin_volumes_Å3": {"Mo": 12.9, "Co": 11.0, "Rh": 15.0}}, "ground_state": {"method": "r²SCAN", "program": "our DFT code", "energy_above_hull_meV_per_atom": 67, "magnetic_order": "antiferromagnetic"}, "run_times": {"this_property": ["Our DFT code, r²SCAN single point with Bader charges (16 atoms, 420 k-points, spin-polarised): 2.4 min on 16 vCPUs (AMD EPYC)."]}}